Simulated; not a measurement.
{"formula": "Ba4Al3Ge", "space_group": "Pmm2", "property": "relaxed structure and formation energy", "method": {"name": "r²SCAN", "program": "dft", "known_error": "On alloys and other crystals with few anions or none in our tests, it missed measured formation enthalpies by 0.05 eV per atom and volumes by 1.5% on average. Its competing phases and elements may have used any of our builds. Put on one zero, their energies agreed within 0.13 meV per atom in nine of ten, but about one magnetic run in fifty ended in another state."}, "notes": ["A learned potential took the relaxation's first steps, and DFT finished it. No distortion of lower symmetry was looked for, except any that an order of spins or orbitals brings, so the crystal may be unstable against one.", "The hull is built from a list of measured and predicted phases of these elements, in the same method. Most of those were relaxed by a learned potential and then loosely by DFT, which in a few left the potential's cell as it was.", "The states at the Fermi level are averaged over about 0.1 eV.", "A label such as Ba1 counts that element's sites, in the structure's order.", "The formation energy is relative to bcc Ba, fcc Al and diamond Ge.", "Our list of phases has no other structure of this formula, so none was compared."], "caution": "Some of these results are doubtful; see the notes after them.", "structure": {"cell": {"a": 4.528, "b": 5.033, "c": 12.971}, "sites": [["Ba", "1a", 0, 0, 0], ["Ba", "1b", 0, 0.5, 0.4925], ["Ba", "1c", 0.5, 0, 0.2681], ["Ba", "1d", 0.5, 0.5, 0.7895], ["Al", "1a", 0, 0, 0.6967], ["Al", "1b", 0, 0.5, 0.1889], ["Al", "1c", 0.5, 0, 0.5849], ["Ge", "1d", 0.5, 0.5, 0.0736]], "relaxed_in": "r²SCAN", "before_relaxation": {"source": "a calculated one from the Alexandria database", "space_group": "Pmm2", "cell": {"a": 4.529, "b": 5.088, "c": 12.835}, "sites": [["Ba", "1a", 0, 0, 0], ["Ba", "1b", 0, 0.5, 0.496], ["Ba", "1c", 0.5, 0, 0.2767], ["Ba", "1d", 0.5, 0.5, 0.7898], ["Al", "1a", 0, 0, 0.6952], ["Al", "1b", 0, 0.5, 0.1917], ["Al", "1c", 0.5, 0, 0.5905], ["Ge", "1d", 0.5, 0.5, 0.0762]]}}, "values": {"formation_energy_eV_per_atom": -0.348, "energy_above_hull_meV_per_atom": 79, "cohesive_energy_eV_per_atom": 3.2, "band_gap_eV": 0.0, "states_at_fermi_level_per_eV_per_atom": 0.32, "unenhanced_sommerfeld_coefficient_mJ_per_K2_per_mol_of_atoms": 0.75, "density_g_per_cm3": 3.95, "volume_Å3_per_atom": 36.95, "magnetic_order": "antiferromagnetic", "kind_of_order_is_decided_in_this_method": true, "net_moment_μB_per_formula_unit": 0.0, "dimensions_of_bonding": 3, "is_polar": true, "nearest_neighbours_Å": {"Al–Al": 2.69, "Al–Ge": 2.71, "Ba–Al": 3.51}, "neighbours": {"Ba1": "3 Al (2 at 3.51 and 1 at 3.93 Å), 4 Ge at 3.52 Å and 6 Ba (2 at 4.15 and 4 at 4.35 Å)", "Ba2": "7 Al (4 at 3.59, 2 at 3.65 and 1 at 3.94 Å) and 8 Ba (4 at 4.46, 2 at 4.47 and 2 at 4.53 Å)", "Ba3": "5 Al (4 at 3.54 and 1 at 4.11 Å), 2 Ge at 3.56 Å and 8 Ba (2 at 4.15, 4 at 4.46 and 2 at 4.53 Å)", "Ba4": "6 Al (4 at 3.59 and 2 at 3.66 Å), 1 Ge at 3.69 Å and 8 Ba (4 at 4.35, 2 at 4.47 and 2 at 4.53 Å)", "Al1": "2 Al at 2.69 Å (115° apart) and 7 Ba (4 at 3.59, 2 at 3.65 and 1 at 3.93 Å)", "Al2": "2 Ge at 2.71 Å (113° apart) and 7 Ba (2 at 3.51, 4 at 3.54 and 1 at 3.94 Å)", "Al3": "2 Al at 2.69 Å (115° apart) and 7 Ba (4 at 3.59, 2 at 3.66 and 1 at 4.11 Å)", "Ge": "2 Al at 2.71 Å (113° apart) and 7 Ba (4 at 3.52, 2 at 3.56 and 1 at 3.69 Å)"}, "lowest_mixture_of_other_formulas": [{"formula": "Ba7Al10", "space_group": "R-3m", "share_of_atoms": 0.516, "formation_energy_eV_per_atom": -0.299, "structure_is_from": "the Materials Project"}, {"formula": "Ba2Ge", "space_group": "Pnma", "share_of_atoms": 0.375, "formation_energy_eV_per_atom": -0.64, "structure_is_from": "the Materials Project"}, {"formula": "Ba21Al40", "space_group": "P31m", "share_of_atoms": 0.109, "formation_energy_eV_per_atom": -0.298, "structure_is_from": "the Materials Project"}], "energy_above_that_mixture_meV_per_atom": 79}, "notes_on_the_results": {"notes": ["Only some starts reach its moments, and DFT often gives such a metal moments that the real one lacks, so this one's may not be real."]}, "run_times": {"relaxation_and_ground_state": ["The learned potential PET-MAD, first guess at the structure, which DFT may not use (8 atoms): 12 s on 4 vCPUs (AMD EPYC).", "r²SCAN single point, 7 runs (8 atoms): from 18 s (32 k-points, spin-polarised) to 85 s (144 k-points, spin-polarised, light settings) on 4 vCPUs (Intel Xeon), summing to 5.1 min.", "r²SCAN single point, 5 runs (16 atoms, spin-polarised, light settings): from 10 s to 22 s (both of those: 60 k-points) on 16 vCPUs, summing to 85 s.", "r²SCAN relaxation, 7 runs: from 13 s (8 atoms, 120 k-points, 7 steps) to 67 s (16 atoms, 72 k-points, spin-polarised, 6 steps) on 16 vCPUs, summing to 4.6 min.", "r²SCAN single point with band energies (16 atoms, 144 k-points, bands at 138 k-points, spin-polarised): 2.0 min on 16 vCPUs (AMD EPYC).", "Together these used 2.5 vCPU-hours."]}}